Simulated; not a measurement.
{"formula": "HgTiI3", "space_group": "P-6c2", "property": "magnetic ground state among collinear orders", "method": {"name": "r²SCAN+U+rVV10 (U = 1.4 eV on Ti)", "program": "dft", "known_error": "On oxides and halides with a U in our tests, it told rightly whether a magnet has a net moment or is an antiferromagnet in 158 of 184, missed measured ordered moments by 0.3 μB on average, and gave an order to 10 of 11 that really have none. Its competing phases and elements may have used any of our builds. Put on one zero, their energies agreed within 0.13 meV per atom in nine of ten, but about one magnetic run in fifty ended in another state."}, "notes": ["The moments are spins alone, and a site's is that within a sphere whose radius is about 0.4 of its atom's shortest bond.", "The values with spin–orbit coupling rest on a further run, with no atom moved and the spins started along c. All the others leave it out.", "In our tests on five chlorides and bromides, the gap in r²SCAN with a U was up to 1.5 eV too narrow.", "A U can give moments to a compound with one d electron that really has none, as it does the metal SrVO₃, and VO₂, whose ions really pair."], "caution": "Some of these results are doubtful; see the notes after them.", "structure": {"cell": {"a": 8.521, "c": 6.679}, "sites": [["Hg", "2a", 0, 0, 0], ["Ti", "2c", "1/3", "2/3", 0], ["I", "6k", 0.0571, 0.4103, 0.25]], "relaxed_in": "r²SCAN+U+rVV10 (U = 1.4 eV on Ti)", "starting_structure": "a calculated one, made by putting other elements into a structure from the Materials Project or the Crystallography Open Database and relaxing it with the learned potential PET-OMat"}, "values": {"magnetic_order": "antiferromagnetic", "kind_of_order_is_decided_in_this_method": true, "net_moment_μB_per_formula_unit": 0.0, "site_moments_μB": {"Ti": [0.92, -0.92]}, "with_spin_orbit": {"sizes_of_spin_moments_μB": {"Ti": 0.92}}, "without_it_on_the_same_k_points": {"sizes_of_spin_moments_μB": {"Ti": 0.92}}, "list_of_orders": [{"order": "the ground state's order (spins opposed in all of the Ti–Ti pairs at 3.44 Å and none at 8.33 Å)", "energy_meV_per_magnetic_atom": -89}, {"order": "spins opposed in all of the Ti–Ti pairs at 3.44 Å and 2/3 at 8.33 Å", "energy_meV_per_magnetic_atom": -89}, {"order": "spins opposed in half of the Ti–Ti pairs at 3.44 Å and 2/3 at 8.33 Å", "energy_meV_per_magnetic_atom": -48}, {"order": "spins opposed in half of the Ti–Ti pairs at 3.44 Å and none at 8.33 Å", "energy_meV_per_magnetic_atom": -48}, {"order": "parallel spins", "energy_meV_per_magnetic_atom": 0}]}, "ground_state": {"method": "r²SCAN+U+rVV10", "program": "dft", "energy_above_hull_meV_per_atom": 122}, "notes_on_the_results": {"notes": ["By their coarse meshes of k-points, the list's energies can be several meV off.", "Spins are opposed in all of the Ti–Ti pairs at 3.34 Å. The spins form alternating (001) layers, 3.3 Å apart.", "This is the lowest state found from 11 collinear starts. The list's distances and energies, per Ti, are from rougher runs with fewer k-points, on the structure relaxed from parallel spins. With the two compared states relaxed and with the full k-points, this state lies 102 meV per Ti below parallel spins. The list leaves out further states, from −0.1 up.", "The electrons with a U may settle in several states, and this is the lowest that a search found in this cell."]}}